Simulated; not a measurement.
{"formula": "(O2)PbF5", "space_group": "P-1", "property": "electric field gradients and quadrupole couplings", "method": {"name": "r²SCAN+rVV10", "program": "dft", "known_error": "In our tests on 74 crystals, none a known magnet or with a U, 83 quadrupole couplings lay typically 10% from the measured ones, but small ones can be far off, and in four salts with nearly degenerate d orbitals Fe's Mössbauer splittings were mostly 1.6 to 3 times too large."}, "notes": ["The gradients are for atoms at rest. Vzz is the tensor's principal value of largest size. A coupling is the size of eQVzz/h, for the isotope's tabulated quadrupole moment Q (Stone, IAEA, INDC(NDS)-0833, 2021). A site's number counts its element's sites in the structure's order.", "Spin–orbit coupling is left out, which can move the gradients at and beside Pb. In our tests it moved some heavy elements' by next to nothing, and Bi's in Bi₂Se₃ by over half.", "We haven't compared a gradient at Pb with measurement, so the known error doesn't cover it.", "The gradients are those of the magnetic state, whose order, uneven filling of the orbitals or slight distortion can give a site a gradient or an asymmetry that the structure's symmetry forbids. Where it makes a site's atoms differ, the largest is given. An NQR line leaves out the hyperfine field of that order, which would split it.", "The remaining notes are on the crystal's structure and ground state.", "r²SCAN+rVV10 can choose the wrong magnetic order, or give one to a crystal that really has none."], "caution": "The crystal's structure or ground state is in some doubt; see the notes after the results.", "values": {"sites": {"Pb": {"Vzz_1e21_V_per_m2": 31.2, "asymmetry": 0.35}, "O": {"Vzz_1e21_V_per_m2": -16.1, "asymmetry": 0.29, "Vzz_axis": "at 90° to its shortest bond (to O)", "isotope": "17O", "quadrupole_coupling_size_MHz": 9.97, "highest_NQR_line_MHz": 2.94}, "F1": {"Vzz_1e21_V_per_m2": 17.2, "asymmetry": 0.11}, "F2": {"Vzz_1e21_V_per_m2": 16.5, "asymmetry": 0.21}, "F3": {"Vzz_1e21_V_per_m2": 14.5, "asymmetry": 0.47}}}, "structure": {"cell": {"a": 4.291, "b": 4.877, "c": 6.599, "alpha": 76.89, "beta": 72.1, "gamma": 67.46}, "sites": [["Pb", "1a", 0, 0, 0], ["O", "2i", 0.4947, 0.4001, 0.4722], ["F", "1d", 0.5, 0, 0], ["F", "2i", 0.0486, 0.2138, 0.6947], ["F", "2i", 0.2475, 0.6076, 0.8651]], "relaxed_in": "r²SCAN+rVV10", "starting_structure": "a calculated one from the Alexandria database"}, "ground_state": {"method": "r²SCAN+rVV10", "program": "dft", "energy_above_hull_meV_per_atom": 6, "magnetic_order": "ferromagnetic", "kind_of_order_is_decided_in_this_method": false}, "notes_on_the_results": {"notes": ["By Löwdin's projections, O's p orbital along the axis of Vzz holds 1.49 electrons, and the two across it 1.18 each on average. These counts move charge from anions to cations, so they compare only between sites with like neighbours, and to about 0.03 electron. In our tests such counts followed large changes of a gradient, but not always those of about 10%.", "The remaining notes are on the crystal's structure and ground state.", "The magnetic order is undecided, since the lowest states are too close to rank with confidence.", "The gap depends on the order: in r²SCAN+rVV10 and on the same k-points, another state, with opposed spins and no net moment, has a gap that is 0.07 eV wider.", "Where a spin is spread over several atoms, as here, the gap in r²SCAN+rVV10 was typically about half of HSE06's in our tests."]}, "run_times": {"this_property": ["r²SCAN+rVV10 single point with electric field gradients (8 atoms, 360 k-points, spin-polarised): 25 s on 16 vCPUs (Intel Xeon).", "r²SCAN+rVV10 single point (8 atoms, 360 k-points, spin-polarised): 16 s on 16 vCPUs (AMD EPYC).", "Together these used 11 vCPU-minutes."]}}